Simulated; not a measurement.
{"formula": "CuZn2AlS4", "space_group": "I-42m", "property": "point defect", "of": {"defect": "interstitial H"}, "method": {"name": "HSE06 supercell at one k-point, with the atoms held where r²SCAN left them after a search in PBEsol, and corrected for its size", "program": "VASP 6.6.1, with our DFT code for the band gap and the permittivities, and pydefect 0.10.1 for the correction", "known_error": "Hydrogen's levels were 0.09 eV from measured ones on average in eight semiconductors, though in wide gaps it came out deep where a shallow state is also seen."}, "notes": ["Charges from +1 to −1 were calculated, in a supercell of 48 atoms whose images lie 10.0 Å apart. There, at one mean-value k-point, away from Γ, VASP relaxed eleven defect structures with PBEsol, and then, with r²SCAN, the best at each charge that the defect held. A relaxation stops, often at its first step in the second functional, once it is predicted to gain under 4 meV more in the first or 8 meV in the second, and that gain is counted. One that runs out of steps may have up to 50 meV left. The size correction (after Kumagai and Oba) uses a static permittivity of 8.3.", "Only its likeliest places were calculated, so a lower one may have been missed. Only the nearest neighbours are listed, so longer bonds may be left out.", "The remaining notes are on the crystal's structure and ground state.", "r²SCAN puts Cu's and Ag's filled d levels too high, so such a compound's gap is typically 0.6 to 1.1 eV too narrow, and can close."], "caution": "Some of these results are doubtful; see the notes after them.", "structure": {"cell": {"a": 5.343, "c": 10.63}, "sites": [["Cu", "2a", 0, 0, 0], ["Zn", "4d", 0, 0.5, 0.25], ["Al", "2b", 0, 0, 0.5], ["S", "8i", 0.2463, 0.2463, 0.3786]], "relaxed_in": "r²SCAN", "starting_structure": "a calculated one, made by putting other elements into a structure from the Materials Project or the Crystallography Open Database and relaxing it with the learned potential PET-OMat"}, "values": {"host_band_gap_eV": 3.08, "stable_charges": [1, -1], "transition_levels": [{"charges": "+1/-1", "above_valence_band_eV": 1.7, "below_conduction_band_eV": 1.38}]}, "ground_state": {"method": "r²SCAN", "program": "our DFT code", "energy_above_hull_meV_per_atom": 1, "magnetic_order": "none"}, "notes_on_the_results": {"notes": ["VASP then ran HSE06 on three of the defect's structures and on the perfect cell, with the atoms held. Those are the states that were stable in r²SCAN or might become so, and the hybrid hasn't tested any other charge. The valence-band top is the perfect cell's highest level, moved by r²SCAN's step from its k-point to the true top, and the gap of 3.1 eV is HSE06's by our DFT code.", "As the Fermi level rises through the gap, the defect's charge goes from +1 to −1. (+1/−1) lies 1.70 eV above the valence-band top and 1.38 eV below the conduction-band bottom. It takes more than one electron at once (negative U), and there the charge 0 lies 0.27 eV higher.", "Counting from the valence-band top, the study from r²SCAN's energies, in the same gap, has (+1/−1) at 1.67 eV.", "At a charge of +1, it has 1 S at 1.39 Å. At a charge of −1, it has 1 Al at 1.66 Å.", "HSE06 often makes so wide a gap too narrow, by a few tenths of an eV or, in the widest, by over 2 eV, so levels may lie further from one edge or both than is given, and one just inside the true gap may be missed."]}, "run_times": {"this_property": ["Our DFT code, r²SCAN single point (8 atoms, 75 k-points): 4 s on 4 vCPUs (AMD EPYC).", "Our DFT code, HSE06 single point (8 atoms, 75 k-points): 24 s on 16 vCPUs (AMD EPYC).", "Our DFT code, r²SCAN single point with band energies (8 atoms, 147 k-points, bands at 4 k-points): 7 s on 4 vCPUs (AMD EPYC).", "Our DFT code, r²SCAN DFPT Γ-point phonons, permittivity and Born charges with their ground state (8 atoms, 5×5×5 k-mesh, further k-points of its own for the field's response): 45 s on 4 vCPUs (AMD EPYC 9R45).", "pydefect, finite-size charge corrections, 13 runs: 2 to 3 s each on 4 vCPUs (AMD EPYC), summing to 37 s.", "Its runs, timed or not, include those on the perfect crystal, and the semilocal search for the defect's structures."]}}